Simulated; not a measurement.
{"formula": "LiMnP3O9", "space_group": "P2_12_12_1", "property": "dielectric response", "method": {"name": "r²SCAN+U (U = 1.7 eV on Mn) finite displacements for the vibrations and the Born charges, by forces and Berry phases, and HSE06 perturbation theory for the electronic permittivity, at 0 K, in its magnetic order", "program": "dft", "known_error": "In our tests of this method on magnetic insulators in which HSE06 gave a value, most of them with a U, the electronic permittivity was typically 5% from the measured one (12 crystals, whose mean errors reached 10%), and the static one typically 7% (15, many measured at room temperature, whose mean errors reached 21%)."}, "notes": ["Perturbation theory here doesn't take r²SCAN with spin, so the electronic permittivity is HSE06's, on the same structure.", "The indices and the reflectance, at normal incidence, hold well below the gap and above the vibrations, and the polarisability is by Clausius and Mossotti's relation. A single permittivity is a mean over directions, and the single index and the reflectance follow from the mean electronic permittivity. The principal indices are listed lowest first, and the birefringence is their spread.", "Tensors have x along a and y in the plane of a and b, and a Born tensor is that of the atom at its site's listed position, with a row for each direction of the field. An element's sites are numbered in the structure's order.", "The listed frequencies are harmonic, at Γ and transverse, with each degenerate set given once. Stability away from Γ wasn't calculated.", "The static permittivity is for a cell that keeps its shape, so it leaves out any part from a piezoelectric strain.", "The remaining notes are on the crystal's structure and ground state.", "In our tests on oxides of divalent Mn or Ni, the gap in r²SCAN with a U was mostly too narrow, by up to 1.8 eV.", "r²SCAN+U can choose the wrong magnetic order, or give one to a crystal that really has none."], "caution": "The crystal's structure or ground state is in some doubt; see the notes after the results.", "values": {"static_permittivity": 6.9, "electronic_permittivity": 2.6, "ionic_permittivity": 4.3, "refractive_index": 1.61, "principal_refractive_indices": [1.606, 1.617, 1.618], "birefringence": 0.011, "reflectance_below_the_gap": 0.055, "electronic_polarisability_Å3_per_formula_unit": 13.4, "static_permittivity_tensor": [[6.31, 0, 0], [0, 8.53, 0], [0, 0, 5.88]], "electronic_permittivity_tensor": [[2.61, 0, 0], [0, 2.62, 0], [0, 0, 2.58]], "born_charges_e": [{"site": "Li", "mean": 1.19, "tensor": [[1.24, -0.03, -0.07], [0.06, 1.15, 0.05], [0.01, -0.1, 1.18]]}, {"site": "Mn", "mean": 2.52, "tensor": [[2.48, -0.02, 0.13], [-0.19, 2.52, 0.07], [-0.07, -0.09, 2.57]]}, {"site": "P1", "mean": 3.61, "tensor": [[3.98, 0.42, -0.44], [0.23, 3.27, 0.26], [0.09, -0.31, 3.59]]}, {"site": "P2", "mean": 3.53, "tensor": [[3.7, 0.16, -0.34], [0.2, 4.0, 0.45], [-0.15, -0.04, 2.89]]}, {"site": "P3", "mean": 3.61, "tensor": [[3.45, -0.04, -0.11], [-0.13, 3.69, 0.26], [-0.26, -0.6, 3.7]]}, {"site": "O1", "mean": -1.77, "tensor": [[-2.08, 0, 1.18], [0.09, -0.93, -0.25], [0.99, -0.13, -2.28]]}, {"site": "O2", "mean": -1.52, "tensor": [[-1.51, 0.36, -0.14], [0.35, -2.07, 0.18], [-0.11, 0.14, -0.98]]}, {"site": "O3", "mean": -1.55, "tensor": [[-1.73, -0.18, -0.43], [-0.11, -1.03, -0.05], [-0.52, -0.23, -1.88]]}, {"site": "O4", "mean": -1.53, "tensor": [[-1.64, -0.29, 0.48], [-0.24, -1.47, 0.33], [0.35, 0.39, -1.48]]}, {"site": "O5", "mean": -1.53, "tensor": [[-1.8, 0.44, 0.15], [0.5, -1.55, -0.28], [0.09, -0.19, -1.25]]}, {"site": "O6", "mean": -1.75, "tensor": [[-2.48, -1.07, -0.03], [-1.14, -1.89, -0.12], [0.01, -0.08, -0.86]]}, {"site": "O7", "mean": -1.56, "tensor": [[-1.1, 0.07, -0.21], [0.11, -1.21, 0.23], [-0.31, 0.37, -2.38]]}, {"site": "O8", "mean": -1.55, "tensor": [[-1.4, -0.46, 0.34], [-0.51, -1.86, 0.36], [0.23, 0.17, -1.4]]}, {"site": "O9", "mean": -1.71, "tensor": [[-1.11, 0.56, 0.25], [0.62, -2.63, -0.63], [0.22, -0.53, -1.4]]}], "infrared_active_frequencies_cm-1": [81, 93, 94, 99, 106, 116, 117, 122, 125, 127, 128, 139, 142, 157, 166, 166, 172, 173, 175, 185, 186, 189, 192, 192, 197, 210, 213, 224, 227, 232, 236, 238, 254, 261, 267, 270, 282, 283, 287, 290, 296, 299, 303, 306, 309, 328, 328, 333, 341, 342, 343, 350, 357, 362, 366, 370, 370, 382, 394, 394, 400, 400, 407, 431, 433, 441, 452, 455, 457, 475, 485, 494, 501, 504, 511, 519, 520, 539, 542, 544, 552, 572, 596, 597, 602, 604, 622, 690, 698, 707, 720, 722, 731, 802, 803, 806, 869, 930, 932, 960, 961, 1009, 1048, 1049, 1056, 1074, 1081, 1088, 1094, 1126, 1129, 1141, 1145, 1156, 1218, 1219, 1225, 1245, 1252, 1259, 1269, 1272, 1289], "permittivity_that_each_adds": [0.0, 0.22, 0.0, 0.0, 0.01, 0.0, 0.01, 0.02, 0.01, 0.02, 0.0, 0.0, 0.06, 0.02, 0.03, 0.67, 0.0, 0.0, 0.16, 0.11, 0.0, 0.0, 0.22, 0.0, 0.04, 0.12, 0.01, 0.06, 0.08, 0.02, 0.0, 0.2, 0.01, 0.03, 0.01, 0.01, 0.04, 0.01, 0.05, 0.0, 0.0, 0.01, 0.03, 0.01, 0.0, 0.04, 0.07, 0.0, 0.01, 0.18, 0.12, 0.02, 0.0, 0.05, 0.09, 0.0, 0.0, 0.0, 0.0, 0.0, 0.0, 0.01, 0.01, 0.01, 0.0, 0.04, 0.02, 0.0, 0.01, 0.23, 0.05, 0.0, 0.02, 0.09, 0.1, 0.06, 0.0, 0.03, 0.0, 0.0, 0.0, 0.02, 0.0, 0.01, 0.0, 0.0, 0.0, 0.0, 0.01, 0.02, 0.01, 0.0, 0.01, 0.0, 0.02, 0.02, 0.11, 0.02, 0.0, 0.13, 0.03, 0.01, 0.0, 0.0, 0.03, 0.07, 0.01, 0.01, 0.01, 0.01, 0.0, 0.0, 0.0, 0.01, 0.02, 0.03, 0.0, 0.03, 0.05, 0.0, 0.01, 0.0, 0.0], "other_optical_frequencies_cm-1": [68, 95, 114, 121, 127, 145, 164, 182, 193, 213, 226, 249, 271, 278, 290, 309, 318, 332, 347, 368, 386, 398, 428, 453, 474, 498, 535, 541, 572, 618, 694, 726, 760, 869, 1003, 1048, 1077, 1090, 1173, 1210, 1216, 1241], "highest_polar_longitudinal_frequency_cm-1": 1309}, "structure": {"cell": {"a": 8.455, "b": 8.672, "c": 8.765}, "sites": [["Li", "4a", 0.1527, 0.1359, 0.3847], ["Mn", "4a", 0.1275, 0.8565, 0.1626], ["P", "4a", 0.0274, 0.3224, 0.6815], ["P", "4a", 0.1906, 0.4767, 0.1889], ["P", "4a", 0.1996, 0.8073, 0.5632], ["O", "4a", 0.0392, 0.773, 0.6557], ["O", "4a", 0.091, 0.6073, 0.1342], ["O", "4a", 0.105, 0.8775, 0.9166], ["O", "4a", 0.1284, 0.3812, 0.3179], ["O", "4a", 0.1284, 0.1958, 0.6193], ["O", "4a", 0.1374, 0.4633, 0.734], ["O", "4a", 0.1571, 0.8624, 0.4082], ["O", "4a", 0.1919, 0.0968, 0.1585], ["O", "4a", 0.2306, 0.3641, 0.0483]], "relaxed_in": "r²SCAN+U (U = 1.7 eV on Mn)", "starting_structure": "a calculated one from the Materials Project"}, "ground_state": {"method": "r²SCAN+U", "program": "dft", "energy_above_hull_meV_per_atom": 0, "magnetic_order": "antiferromagnetic", "kind_of_order_is_decided_in_this_method": false}, "notes_on_the_results": {"notes": ["Of the 4.30 that the ions add to the mean permittivity, 0.67 comes from the vibration at 166 cm⁻¹ (kinetic energy 40% O, 26% Li, 23% Mn and 11% P). The lowest vibration that adds 0.1 or more is at 93 cm⁻¹ (54% O, 21% P and 16% Mn), and adds 0.22. The polar vibrations' mean frequency, weighted by what each adds and taken over inverse squares, is 211 cm⁻¹.", "The lowest optical vibration's kinetic energy is 41% O, 24% Mn, 23% P and 11% Li, and the highest one's 56% O and 44% P.", "For comparison, the crystal was relaxed again and calculated wholly in PBEsol, with a U of 3.9 eV on Mn. Its volume there is 0.8% larger. Its gap on the k-mesh is then 4.47 eV. That gives a mean electronic permittivity of 2.80 and a static one of 7.40, with the lowest vibration at 69 cm⁻¹. That relaxation, and any run in PBEsol with phonons or Berry phases, count in this record's times, but not in its values.", "The remaining notes are on the crystal's structure and ground state.", "Learned potentials relaxed some other structures of this formula and put them higher, and DFT didn't calculate them, so one may still be lower.", "The magnetic order is undecided, since the lowest states are too close to rank with confidence.", "The gap depends on the order: in r²SCAN+U and on the same k-points, another state, with a net moment of 5.0 μB per formula unit, has a gap that is 0.17 eV narrower."]}, "run_times": {"this_property": ["r²SCAN+U finite-difference Γ-point phonons with their ground state (56 atoms, 3×3×3 k-mesh, spin-polarised): 1.8 h on 16 vCPUs (Intel Xeon).", "r²SCAN+U single point with Berry-phase polarisation, 85 runs (56 atoms, 3×3×3 k-mesh, spin-polarised): 27 s to 3.4 min each on 16 vCPUs, summing to 82 min.", "HSE06 single point (56 atoms, 4 k-points, spin-polarised): 64 s on 16 vCPUs (Intel Xeon).", "HSE06 DFPT permittivity and Born charges with their ground state (56 atoms, 4 k-points, further k-points of its own for the field's response, spin-polarised): 6.6 min on 32 vCPUs (AMD EPYC).", "PBEsol+U single point, 2 runs (56 atoms, spin-polarised): 35 s (3×3×3 k-mesh) and 76 s (54 k-points) on 16 vCPUs (Intel Xeon).", "PBEsol+U relaxation (56 atoms, 3×3×3 k-mesh, spin-polarised, 8 steps): 88 s on 16 vCPUs (Intel Xeon).", "PBEsol+U single point with band energies, 2 runs (56 atoms, 54 k-points, spin-polarised): 87 s (bands at 55 k-points) and 97 s (bands at 20 k-points) on 16 vCPUs (Intel Xeon).", "PBEsol+U DFPT Γ-point phonons, permittivity and Born charges with their ground state (56 atoms, 3×3×3 k-mesh, further k-points of its own for the field's response, spin-polarised): 41 min on 16 vCPUs (Intel Xeon).", "Together these used 68 vCPU-hours."]}}